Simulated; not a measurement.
{"material": "LaRu₂ on SiGe(001)", "family": "metallic compounds on silicon and germanium", "design": {"semiconductor": "SiGe", "face": "(001)", "contact": "LaRu2"}, "name": "LaRu₂ on SiGe(001)", "semiconductor": "SiGe", "semiconductor_face": "(001)", "contact": "LaRu2", "contact_structure": "relaxed from COD 1523459", "contact_space_group": "Fd-3m", "spin": "none, so any magnetic order is left out", "terminating_element": null, "segregated_element": null, "method": "Periodic cells of alternating semiconductor and contact, each with two interfaces and its own orientation of the contact, which takes the strain. The learned potential PET-MAD chose each cell's endings and arrangement. Our DFT code then relaxed all but the semiconductor's middle in r²SCAN (PAW, 480 eV). A barrier joins r²SCAN's Fermi level to the bulk's HSE06 band edges through the electrostatic potential in that middle, with spin–orbit coupling in the valence edge. It and the interface energy are means of the cell's two interfaces. The interface energy is against the bulk semiconductor and the strained contact, whose strain energy is the learned potential's, at the chemical potentials given, which are in the middle of any range that is left free, and against the pure element for any added atoms. That with no reservoir has each cell at the potentials that favour it least, of those that the two crystals allow. A relaxation has settled once its forces are under 0.12 eV/Å and the next step promises under 0.03 eV, or once they are under 0.35 eV/Å and two steps have gained under 0.03 eV.", "check_against_measurements": {"summary": "This method failed its comparison with measurements on such contacts. Against published barriers of 12 compound contacts on Si and Ge, half of them sputtered nitrides and most with one reading, it was 0.30 eV off (root mean square). The difference between two contacts was 0.36 eV off, which is worse than the 0.26 eV of predicting none, and had the right sign in only 7 of 18 pairs that differ by 0.2 eV or more. Three of the nitrides, including the worst miss, had an amorphous layer at the interface, which the calculation lacks, but it fails without them too. SiGe and interface energies are unchecked. So these values are this method's, and aren't known to be a real contact's.", "properties": {}}, "notes": ["every interface is clean and at 0 K; the search lets the outer 3 to 4 Å of each crystal mix, which for a reactive metal can take up most or all of the contact, as that may be only 11 Å thick", "the search is short and can miss the lowest arrangement, and the barriers have no image lowering or band bending", "the k-mesh is shifted to leave out the zone's centre, so states at a band's very edge aren't sampled; a negative barrier means that the Fermi level lies in the band, and its size is rough", "VASP supplied the band edges' small steps from the k-mesh to the true extrema, and the spin–orbit shift", "SiGe is an ordered crystal, which stands for the alloy with equal parts"], "caution": "Some of these results are doubtful; see the notes after them.", "electron_barrier_eV": 0.57, "hole_barrier_eV": 0.46, "hse06_band_gap_eV": 1.03, "interface_energy_J_per_m2": -0.87, "interface_energy_with_no_reservoir_J_per_m2": -0.81, "values_are": "means over the cells", "cells_without_a_result": 0, "barrier_standard_error_eV": 0.1, "barrier_standard_error_is": "from the 0.14 eV by which such a contact's cells usually scatter", "chemical_potentials_against_the_elements_eV": {"Si": 0.01, "Ge": 0.01, "La": -0.16, "Ru": -0.07}, "cells": [{"contact_face": "(100)", "contact_strains_percent": [2.2, 2.2], "area_angstrom2": 61.5, "formula": "Ge36La17Ru31Si39", "electron_barrier_eV": 0.58, "hole_barrier_eV": 0.45, "interface_energy_J_per_m2": -1.06, "rough_electron_barriers_at_the_semiconductors_upper_and_lower_faces_from_the_field_in_its_middle_eV": [0.64, 0.52], "k_mesh": [4, 4, 1], "largest_force_eV_per_angstrom": 0.083, "relaxation_settled": true, "thickest_mixed_layer_angstrom": 3.7, "contact_atoms": 48, "contact_atoms_over_3.6_angstrom_from_the_semiconductors": 25, "structure_from_the_learned_potential": {"lattice_angstrom": [[7.841, 0.0, 0.0], [0.0, 7.841, 0.0], [0.604, -2.672, 40.171]], "species": ["Ru", "Ru", "Ru", "Ru", "La", "La", "Si", "Ru", "Ru", "Ru", "La", "La", "Si", "Ge", "Ge", "Ge", "Si", "Ge", "Si", "Si", "Si", "Si", "Ge", "Ge", "Ge", "Ge", "Si", "Si", "Si", "Si", "Ge", "Ge", "Ge", "Ge", "Si", "Si", "Si", "Si", "Ge", "Ge", "Ge", "Ge", "Si", "Si", "Si", "Si", "Ge", "Ge", "Ge", "Ge", "Si", "Si", "Si", "Si", "Ge", "Ge", "Ge", "Ge", "Si", "Si", "Si", "Si", "Ge", "Ge", "Ge", "Ge", "Si", "Si", "Si", "Si", "Ge", "Ge", "Ge", "Ge", "Si", "Si", "Si", "Si", "Ru", "Ge", "Ge", "Ge", "Ge", "Ru", "La", "Ru", "Ru", "Si", "Si", "Si", "Si", "La", "La", "Ru", "Ru", "Ru", "Ru", "La", "La", "Ru", "Ru", "Ru", "Ru", "La", "La", "Ru", "Ru", "Ru", "Ru", "La", "La", "Ru", "Ru", "Ru", "Ru", "La", "La", "Ru", "Ru", "Ru", "Ru", "La", "La"], "cartesian_positions_angstrom": [[0.905, 5.0, -14.738], [6.832, 6.908, -14.72], [3.014, 2.914, -14.688], [4.8, 1.137, -14.644], [7.754, 1.97, -13.904], [3.911, 5.971, -13.889], [6.881, 5.056, -13.147], [5.143, 3.225, -12.624], [3.136, 1.166, -12.472], [0.642, 6.811, -12.399], [1.916, 3.965, -12.026], [5.866, 0.059, -11.574], [1.04, 1.083, -11.182], [2.832, 6.877, -11.11], [7.068, 2.987, -10.958], [4.499, 4.886, -10.835], [3.979, 2.293, -10.515], [7.841, 5.628, -10.291], [2.034, 1.936, -9.152], [5.834, 2.058, -9.063], [5.845, 5.751, -9.024], [1.976, 5.942, -8.994], [5.862, 0.003, -7.724], [1.978, 3.898, -7.69], [1.982, 0.058, -7.62], [5.874, 3.893, -7.528], [3.884, 3.909, -6.224], [3.936, 0.007, -6.25], [0.043, 3.923, -6.239], [-0.013, 0.007, -6.275], [3.921, 5.881, -4.852], [3.921, 1.96, -4.852], [0.0, 5.881, -4.852], [0.0, 1.96, -4.852], [5.881, 1.96, -3.465], [5.881, 5.881, -3.465], [1.96, 1.96, -3.465], [1.96, 5.881, -3.465], [5.881, 3.921, -2.079], [5.881, 0.0, -2.079], [1.96, 3.921, -2.079], [1.96, 0.0, -2.079], [0.0, 0.0, -0.693], [0.0, 3.921, -0.693], [3.921, 0.0, -0.693], [3.921, 3.921, -0.693], [0.0, 1.96, 0.693], [0.0, 5.881, 0.693], [3.921, 1.96, 0.693], [3.921, 5.881, 0.693], [1.96, 5.881, 2.079], [1.96, 1.96, 2.079], [5.881, 5.881, 2.079], [5.881, 1.96, 2.079], [1.96, 0.0, 3.465], [1.96, 3.921, 3.465], [5.881, 0.0, 3.465], [5.881, 3.921, 3.465], [3.921, 3.921, 4.852], [3.921, 0.0, 4.852], [7.841, 3.921, 4.852], [7.841, 0.0, 4.852], [3.888, 5.88, 6.244], [3.893, 1.966, 6.282], [7.897, 5.866, 6.229], [7.849, 1.967, 6.227], [5.905, 5.869, 7.529], [5.906, 2.047, 7.617], [1.906, 1.931, 7.71], [1.962, 5.851, 7.731], [5.98, -0.002, 8.831], [5.876, 4.02, 8.998], [1.817, 7.81, 9.139], [1.853, 3.876, 9.165], [4.037, 7.631, 10.14], [7.83, 4.327, 10.682], [7.569, 7.666, 10.632], [3.265, 3.58, 11.158], [5.623, 3.886, 11.412], [1.945, 5.571, 11.867], [4.83, 1.614, 11.467], [4.871, 6.153, 11.84], [7.411, 2.039, 11.781], [7.393, 6.065, 12.451], [2.151, 0.747, 12.404], [3.512, 4.347, 13.474], [5.621, 2.129, 13.693], [5.911, 4.571, 13.831], [7.285, 8.014, 14.054], [1.404, 6.095, 14.199], [3.613, 2.41, 14.883], [0.555, 3.168, 14.614], [4.454, 7.094, 14.858], [7.195, 5.928, 15.462], [1.529, 0.317, 15.368], [5.194, 3.965, 15.994], [2.897, 1.772, 16.992], [2.561, 5.052, 16.831], [6.328, 1.343, 16.789], [5.524, 6.078, 17.793], [1.063, 2.714, 18.17], [3.847, 7.764, 18.114], [7.251, 4.348, 17.693], [4.506, 3.26, 18.992], [0.554, 7.188, 18.535], [3.399, 6.082, 19.909], [7.305, 2.144, 19.985], [5.566, 0.315, 19.893], [1.558, 4.38, 19.946], [6.481, 5.261, 20.758], [2.5, 1.267, 20.736], [1.458, 6.306, 21.747], [5.38, 2.342, 21.756], [7.55, 8.076, 21.698], [3.541, 4.171, 21.785], [0.586, 3.284, 22.686], [4.468, 7.157, 22.606], [7.389, 6.14, 23.66], [3.437, 2.246, 23.62], [1.662, 0.338, 23.675], [5.469, 4.367, 23.648], [2.547, 5.239, 24.606], [6.411, 1.285, 24.359]]}, "structure_relaxed_in_r2scan": {"lattice_angstrom": [[7.841, 0.0, 0.0], [0.0, 7.841, 0.0], [0.735, -2.519, 40.313]], "species": ["Ru", "Ru", "Ru", "Ru", "La", "La", "Si", "Ru", "Ru", "Ru", "La", "La", "Si", "Ge", "Ge", "Ge", "Si", "Ge", "Si", "Si", "Si", "Si", "Ge", "Ge", "Ge", "Ge", "Si", "Si", "Si", "Si", "Ge", "Ge", "Ge", "Ge", "Si", "Si", "Si", "Si", "Ge", "Ge", "Ge", "Ge", "Si", "Si", "Si", "Si", "Ge", "Ge", "Ge", "Ge", "Si", "Si", "Si", "Si", "Ge", "Ge", "Ge", "Ge", "Si", "Si", "Si", "Si", "Ge", "Ge", "Ge", "Ge", "Si", "Si", "Si", "Si", "Ge", "Ge", "Ge", "Ge", "Si", "Si", "Si", "Si", "Ru", "Ge", "Ge", "Ge", "Ge", "Ru", "La", "Ru", "Ru", "Si", "Si", "Si", "Si", "La", "La", "Ru", "Ru", "Ru", "Ru", "La", "La", "Ru", "Ru", "Ru", "Ru", "La", "La", "Ru", "Ru", "Ru", "Ru", "La", "La", "Ru", "Ru", "Ru", "Ru", "La", "La", "Ru", "Ru", "Ru", "Ru", "La", "La"], "cartesian_positions_angstrom": [[0.912, 5.017, -14.7], [6.749, 6.974, -14.679], [3.013, 2.893, -14.694], [4.848, 1.197, -14.606], [7.765, 2.005, -13.933], [3.888, 6.052, -13.907], [6.847, 5.115, -13.171], [5.17, 3.279, -12.6], [3.135, 1.222, -12.476], [0.607, 6.821, -12.375], [1.914, 4.013, -12.133], [5.861, 0.085, -11.582], [1.061, 1.125, -11.206], [2.789, 6.922, -11.13], [7.086, 3.03, -10.959], [4.45, 4.922, -10.827], [3.949, 2.311, -10.516], [7.847, 5.58, -10.295], [2.019, 1.963, -9.143], [5.833, 2.059, -9.075], [5.833, 5.77, -9.022], [1.995, 5.911, -8.995], [5.873, 0.014, -7.721], [1.966, 3.896, -7.662], [1.981, 0.05, -7.634], [5.866, 3.897, -7.543], [3.884, 3.902, -6.219], [3.934, 0.008, -6.255], [0.028, 3.926, -6.233], [-0.002, 0.007, -6.273], [3.921, 5.881, -4.852], [3.921, 1.96, -4.852], [0.0, 5.881, -4.852], [0.0, 1.96, -4.852], [5.881, 1.96, -3.465], [5.881, 5.881, -3.465], [1.96, 1.96, -3.465], [1.96, 5.881, -3.465], [5.881, 3.921, -2.079], [5.881, 0.0, -2.079], [1.96, 3.921, -2.079], [1.96, 0.0, -2.079], [0.0, 0.0, -0.693], [0.0, 3.921, -0.693], [3.921, 0.0, -0.693], [3.921, 3.921, -0.693], [0.0, 1.96, 0.693], [0.0, 5.881, 0.693], [3.921, 1.96, 0.693], [3.921, 5.881, 0.693], [1.96, 5.881, 2.079], [1.96, 1.96, 2.079], [5.881, 5.881, 2.079], [5.881, 1.96, 2.079], [1.96, 0.0, 3.465], [1.96, 3.921, 3.465], [5.881, 0.0, 3.465], [5.881, 3.921, 3.465], [3.921, 3.921, 4.852], [3.921, 0.0, 4.852], [7.841, 3.921, 4.852], [7.841, 0.0, 4.852], [3.881, 5.884, 6.234], [3.9, 1.972, 6.279], [7.893, 5.858, 6.239], [7.845, 1.973, 6.231], [5.886, 5.878, 7.52], [5.904, 2.075, 7.626], [1.913, 1.933, 7.699], [1.972, 5.824, 7.732], [6.021, 0.012, 8.798], [5.827, 4.048, 9.012], [1.859, 7.809, 9.117], [1.88, 3.857, 9.189], [4.081, 7.679, 10.133], [7.757, 4.459, 10.541], [7.613, 7.701, 10.585], [3.352, 3.589, 11.125], [5.632, 3.926, 11.474], [1.945, 5.484, 11.842], [4.868, 1.595, 11.589], [4.884, 6.19, 11.868], [7.389, 2.086, 11.712], [7.449, 6.147, 12.405], [2.156, 0.746, 12.427], [3.556, 4.446, 13.49], [5.621, 2.213, 13.786], [5.982, 4.684, 13.801], [7.289, 8.078, 14.014], [1.505, 6.102, 14.19], [3.742, 2.606, 15.155], [0.628, 3.202, 14.53], [4.455, 7.226, 14.906], [7.308, 6.038, 15.432], [1.494, 0.308, 15.396], [5.399, 4.18, 15.967], [2.484, 1.838, 17.004], [2.632, 5.148, 16.908], [6.556, 1.37, 16.809], [5.594, 6.288, 17.825], [0.952, 3.013, 18.515], [3.825, 8.012, 18.037], [7.295, 4.572, 17.563], [4.645, 3.287, 18.98], [0.68, 7.244, 18.735], [3.603, 6.247, 19.819], [7.301, 2.01, 20.151], [5.571, 0.316, 19.858], [1.908, 4.531, 20.154], [6.531, 5.318, 20.822], [2.619, 1.334, 20.854], [1.508, 6.308, 21.831], [5.498, 2.448, 21.85], [7.685, 8.134, 21.869], [3.638, 4.189, 21.899], [0.636, 3.391, 22.872], [4.515, 7.244, 22.696], [7.367, 6.268, 23.749], [3.468, 2.368, 23.754], [1.722, 0.49, 23.728], [5.541, 4.486, 23.714], [2.618, 5.415, 24.718], [6.444, 1.441, 24.534]]}}, {"contact_face": "(111)", "contact_strains_percent": [2.2, -1.7], "area_angstrom2": 76.9, "formula": "Ge39La21Ru33Si39", "electron_barrier_eV": 0.56, "hole_barrier_eV": 0.47, "interface_energy_J_per_m2": -0.69, "rough_electron_barriers_at_the_semiconductors_upper_and_lower_faces_from_the_field_in_its_middle_eV": [0.43, 0.7], "depth_of_the_deepest_atom_whose_bonding_differs_from_the_bulks_angstrom": 5.6, "k_mesh": [6, 2, 1], "largest_force_eV_per_angstrom": 0.101, "relaxation_settled": true, "thickest_mixed_layer_angstrom": 5.7, "contact_atoms": 54, "contact_atoms_over_3.6_angstrom_from_the_semiconductors": 24, "structure_from_the_learned_potential": {"lattice_angstrom": [[3.921, 3.921, 0.0], [-11.762, 7.841, 0.0], [1.932, -0.923, 34.947]], "species": ["La", "La", "La", "Ge", "Ru", "Ru", "Ru", "La", "La", "La", "Si", "Ge", "Ge", "Ge", "Ru", "Ru", "Ru", "Ru", "Ru", "Si", "Si", "Ge", "Si", "Si", "Ru", "Ge", "La", "Ge", "Ge", "Ge", "Si", "Si", "Si", "Si", "Si", "Ge", "Ge", "Ge", "Ge", "Ge", "Si", "Si", "Si", "Si", "Si", "Ge", "Ge", "Ge", "Ge", "Ge", "Si", "Si", "Si", "Si", "Si", "Ge", "Ge", "Ge", "Ge", "Ge", "Si", "Si", "Si", "Si", "Si", "Ge", "Ge", "Ge", "Ge", "Ge", "Si", "Si", "Si", "Si", "Si", "Ge", "Ge", "Ge", "Ge", "Ge", "Si", "Si", "Si", "Si", "Si", "Ge", "Ge", "Ge", "Ge", "Ge", "La", "La", "Si", "Si", "Si", "Si", "La", "La", "Ru", "La", "Ru", "Ru", "La", "La", "La", "Ru", "Ru", "Ru", "Ru", "Ru", "Ru", "Ru", "Ru", "Ru", "La", "La", "La", "Ru", "Ru", "Ru", "La", "La", "La", "Ru", "Ru", "Ru", "Ru", "Ru", "Ru", "Ru", "Ru", "Ru"], "cartesian_positions_angstrom": [[-1.702, 4.924, -14.116], [-6.927, 6.234, -13.423], [3.14, 3.541, -13.461], [-2.699, 2.092, -13.586], [-6.041, 9.383, -13.035], [-0.116, 2.39, -13.1], [-4.596, 3.813, -13.075], [-3.581, 6.982, -12.266], [-9.224, 8.52, -12.09], [-0.355, 4.58, -11.027], [-3.309, 3.701, -11.159], [-5.457, 5.015, -10.847], [3.307, 5.157, -10.899], [-6.327, 8.159, -10.81], [-4.124, 9.512, -10.361], [-7.023, 10.682, -10.491], [1.797, 3.277, -10.003], [-2.311, 2.452, -9.359], [-3.148, 5.349, -9.453], [-3.274, 7.693, -9.146], [-10.153, 8.682, -9.251], [-0.904, 6.815, -8.692], [-0.033, 2.543, -8.626], [-5.733, 9.572, -8.679], [-7.754, 8.239, -8.706], [-8.265, 10.552, -8.422], [-5.621, 6.092, -7.884], [-2.272, 0.61, -7.77], [-2.271, 4.147, -7.529], [-5.684, 11.323, -7.051], [-0.071, -0.008, -6.264], [-3.27, 7.841, -6.244], [-7.48, 7.934, -6.255], [-0.176, 3.9, -6.272], [-4.541, 3.813, -6.209], [0.0, 1.96, -4.852], [-7.841, 5.881, -4.852], [-7.841, 9.802, -4.852], [0.0, 5.881, -4.852], [-3.921, 5.881, -4.852], [-5.881, 9.802, -3.465], [-1.96, 5.881, -3.465], [-5.881, 5.881, -3.465], [1.96, 1.96, -3.465], [-1.96, 1.96, -3.465], [-9.802, 7.841, -2.079], [-5.881, 3.921, -2.079], [-5.881, 7.841, -2.079], [1.96, 3.921, -2.079], [-1.96, 3.921, -2.079], [-3.921, 7.841, -0.693], [0.0, 3.921, -0.693], [-3.921, 3.921, -0.693], [-7.841, 7.841, -0.693], [0.0, 0.0, -0.693], [-7.841, 5.881, 0.693], [0.0, 5.881, 0.693], [-3.921, 5.881, 0.693], [-7.841, 9.802, 0.693], [0.0, 1.96, 0.693], [-1.96, 5.881, 2.079], [1.96, 1.96, 2.079], [-1.96, 1.96, 2.079], [-5.881, 5.881, 2.079], [-5.881, 9.802, 2.079], [-5.881, 3.921, 3.465], [1.96, 3.921, 3.465], [-1.96, 3.921, 3.465], [-5.881, 7.841, 3.465], [-9.802, 7.841, 3.465], [0.0, 3.921, 4.852], [-7.841, 7.841, 4.852], [0.0, 0.0, 4.852], [-3.921, 3.921, 4.852], [-3.921, 7.841, 4.852], [0.04, 5.88, 6.254], [-7.866, 9.789, 6.259], [-0.09, 1.986, 6.27], [-3.825, 5.87, 6.227], [-7.797, 5.877, 6.203], [-5.81, 5.783, 7.535], [1.878, 2.092, 7.63], [-5.838, 9.793, 7.602], [-1.883, 5.78, 7.666], [-2.014, 2.048, 7.78], [-10.151, 7.912, 8.914], [-5.942, 7.704, 8.916], [-1.945, 7.748, 8.932], [1.918, 4.018, 9.143], [-1.997, 3.998, 9.314], [-7.895, 9.713, 10.042], [-7.761, 5.683, 10.174], [-4.254, 4.571, 10.565], [0.055, 4.02, 10.748], [-4.81, 6.856, 11.006], [-9.736, 7.759, 11.299], [-2.0, 6.28, 11.958], [-0.846, 1.038, 12.053], [-5.109, 5.315, 12.858], [-7.179, 7.64, 13.074], [0.102, 4.037, 13.061], [-6.57, 10.542, 13.164], [-3.007, 3.263, 13.264], [-9.578, 9.722, 13.673], [-4.114, 8.355, 13.803], [-11.531, 7.72, 15.118], [-3.593, 5.744, 15.069], [-1.078, 5.168, 14.988], [-5.562, 3.775, 15.124], [-0.485, 2.472, 15.024], [1.618, 4.6, 15.07], [-8.887, 6.963, 15.488], [-6.135, 6.363, 15.433], [-6.807, 9.031, 15.511], [-9.624, 9.653, 16.862], [-4.166, 8.281, 17.149], [-3.107, 3.223, 16.663], [-7.37, 7.451, 17.532], [-2.104, 6.237, 17.428], [-0.945, 0.896, 17.372], [-6.537, 10.437, 18.125], [-5.128, 5.35, 18.075], [-0.195, 4.107, 17.732], [-7.671, 6.118, 19.96], [-2.626, 4.696, 19.709], [2.648, 3.322, 19.576], [-5.719, 7.86, 19.933], [-0.54, 6.755, 19.582], [0.765, 1.358, 19.369], [-8.51, 8.465, 19.802], [-3.082, 7.198, 19.893], [-1.956, 2.094, 19.329]]}, "structure_relaxed_in_r2scan": {"lattice_angstrom": [[3.921, 3.921, 0.0], [-11.762, 7.841, 0.0], [1.931, -0.828, 35.008]], "species": ["La", "La", "La", "Ge", "Ru", "Ru", "Ru", "La", "La", "La", "Si", "Ge", "Ge", "Ge", "Ru", "Ru", "Ru", "Ru", "Ru", "Si", "Si", "Ge", "Si", "Si", "Ru", "Ge", "La", "Ge", "Ge", "Ge", "Si", "Si", "Si", "Si", "Si", "Ge", "Ge", "Ge", "Ge", "Ge", "Si", "Si", "Si", "Si", "Si", "Ge", "Ge", "Ge", "Ge", "Ge", "Si", "Si", "Si", "Si", "Si", "Ge", "Ge", "Ge", "Ge", "Ge", "Si", "Si", "Si", "Si", "Si", "Ge", "Ge", "Ge", "Ge", "Ge", "Si", "Si", "Si", "Si", "Si", "Ge", "Ge", "Ge", "Ge", "Ge", "Si", "Si", "Si", "Si", "Si", "Ge", "Ge", "Ge", "Ge", "Ge", "La", "La", "Si", "Si", "Si", "Si", "La", "La", "Ru", "La", "Ru", "Ru", "La", "La", "La", "Ru", "Ru", "Ru", "Ru", "Ru", "Ru", "Ru", "Ru", "Ru", "La", "La", "La", "Ru", "Ru", "Ru", "La", "La", "La", "Ru", "Ru", "Ru", "Ru", "Ru", "Ru", "Ru", "Ru", "Ru"], "cartesian_positions_angstrom": [[-1.796, 4.984, -14.081], [-6.906, 6.341, -13.503], [3.272, 3.504, -13.509], [-2.678, 2.064, -13.633], [-5.938, 9.407, -13.023], [-0.129, 2.392, -13.131], [-4.545, 3.838, -13.091], [-3.633, 7.113, -12.367], [-9.225, 8.547, -12.123], [-0.358, 4.546, -11.073], [-3.356, 3.721, -11.122], [-5.436, 5.096, -10.923], [3.264, 5.167, -10.965], [-6.322, 8.206, -10.826], [-4.097, 9.563, -10.365], [-6.959, 10.727, -10.478], [1.8, 3.312, -9.957], [-2.325, 2.472, -9.369], [-3.092, 5.401, -9.469], [-3.154, 7.756, -9.208], [-10.118, 8.722, -9.26], [-0.908, 6.779, -8.663], [-0.045, 2.559, -8.64], [-5.712, 9.558, -8.683], [-7.752, 8.226, -8.695], [-8.209, 10.565, -8.435], [-5.481, 6.14, -7.949], [-2.271, 0.64, -7.764], [-2.285, 4.147, -7.524], [-5.627, 11.323, -7.056], [-0.033, -0.008, -6.27], [-3.213, 7.868, -6.227], [-7.406, 7.925, -6.249], [-0.186, 3.915, -6.267], [-4.551, 3.82, -6.185], [0.0, 1.96, -4.852], [-7.841, 5.881, -4.852], [-7.841, 9.802, -4.852], [0.0, 5.881, -4.852], [-3.921, 5.881, -4.852], [-5.881, 9.802, -3.465], [-1.96, 5.881, -3.465], [-5.881, 5.881, -3.465], [1.96, 1.96, -3.465], [-1.96, 1.96, -3.465], [-9.802, 7.841, -2.079], [-5.881, 3.921, -2.079], [-5.881, 7.841, -2.079], [1.96, 3.921, -2.079], [-1.96, 3.921, -2.079], [-3.921, 7.841, -0.693], [0.0, 3.921, -0.693], [-3.921, 3.921, -0.693], [-7.841, 7.841, -0.693], [0.0, 0.0, -0.693], [-7.841, 5.881, 0.693], [0.0, 5.881, 0.693], [-3.921, 5.881, 0.693], [-7.841, 9.802, 0.693], [0.0, 1.96, 0.693], [-1.96, 5.881, 2.079], [1.96, 1.96, 2.079], [-1.96, 1.96, 2.079], [-5.881, 5.881, 2.079], [-5.881, 9.802, 2.079], [-5.881, 3.921, 3.465], [1.96, 3.921, 3.465], [-1.96, 3.921, 3.465], [-5.881, 7.841, 3.465], [-9.802, 7.841, 3.465], [0.0, 3.921, 4.852], [-7.841, 7.841, 4.852], [0.0, 0.0, 4.852], [-3.921, 3.921, 4.852], [-3.921, 7.841, 4.852], [0.04, 5.882, 6.243], [-7.873, 9.789, 6.251], [-0.079, 1.981, 6.273], [-3.836, 5.877, 6.224], [-7.796, 5.877, 6.203], [-5.812, 5.797, 7.539], [1.882, 2.066, 7.639], [-5.853, 9.787, 7.582], [-1.887, 5.805, 7.64], [-2.015, 2.027, 7.767], [-10.15, 7.882, 8.92], [-5.947, 7.729, 8.943], [-1.923, 7.754, 8.936], [1.918, 4.009, 9.145], [-1.975, 4.007, 9.277], [-7.929, 9.722, 10.111], [-7.756, 5.697, 10.127], [-4.17, 4.578, 10.52], [0.055, 3.946, 10.702], [-4.697, 6.825, 10.991], [-9.747, 7.726, 11.315], [-1.889, 6.29, 11.948], [-0.864, 0.971, 12.176], [-5.041, 5.287, 12.829], [-7.159, 7.642, 12.984], [0.098, 4.006, 13.0], [-6.623, 10.5, 13.136], [-2.866, 3.28, 13.287], [-9.634, 9.661, 13.718], [-4.087, 8.345, 13.787], [-11.617, 7.653, 15.214], [-3.516, 5.747, 15.045], [-0.97, 5.287, 14.94], [-5.442, 3.848, 15.105], [-0.423, 2.5, 15.088], [1.648, 4.606, 15.07], [-8.867, 6.938, 15.434], [-6.089, 6.361, 15.419], [-6.764, 9.04, 15.48], [-9.548, 9.515, 16.861], [-4.124, 8.26, 17.125], [-2.96, 3.276, 16.696], [-7.337, 7.322, 17.51], [-2.018, 6.245, 17.403], [-0.87, 0.841, 17.471], [-6.52, 10.323, 18.161], [-5.03, 5.327, 18.122], [0.028, 4.077, 17.71], [-7.656, 6.169, 19.893], [-2.561, 4.763, 19.71], [2.702, 3.35, 19.68], [-5.7, 7.908, 19.927], [-0.509, 6.79, 19.648], [0.826, 1.396, 19.412], [-8.526, 8.497, 19.859], [-3.01, 7.341, 19.881], [-1.919, 2.181, 19.346]]}}], "notes_on_the_results": {"notes": ["in all of its cells the two crystals have mixed, so the interface isn't abrupt: the barrier there is that of the mixed layer found, and not of the contact's own crystal and face, and the interface energy includes the heat of that reaction, as far as this thin cell and short search let it go", "the search could add or remove atoms at the chemical potentials given, as if from a reservoir, and the interface energy includes what that gained; had the two crystals been their only source, with pure elements left over, the same cells would give −0.81 J/m², or less if those elements reacted in turn", "the learned potential has this contact's own cell up to 5% from r²SCAN's, so its choice of cells, and the strain energy that the interface energy rests on, are less sure"]}, "run_times": ["structure search with the learned potential PET-MAD, 2 runs (123 to 132 atoms): 722 to 1,008 s each on 16 vCPUs (AMD EPYC).", "r²SCAN relaxation in our DFT code, 2 runs (123 to 132 atoms): 369 to 933 s each on 16 vCPUs (AMD EPYC, Intel Xeon).", "r²SCAN single point in our DFT code (123 atoms): 1,382 s on 16 vCPUs (Intel Xeon).", "r²SCAN single point in our DFT code (132 atoms): 155 s on 16 vCPUs (AMD EPYC)."]}